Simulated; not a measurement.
{"material": "Au(111) on BaWO₄(101) (scheelite structure)", "family": "metal films on oxides and halides", "design": {"metal": "Au(111)", "substrate": "BaWO4(101)"}, "interface": "Au(111) on BaWO₄(101) (scheelite structure)", "metal_structure": "fcc", "model": "A clean film on a clean face, at 0 K. It is strained to a common cell with at least six of its atoms to a layer, and never to a smaller one or a multiple of that, even where the two lattices match, so it usually meets the face at many different sites. The work of adhesion is the work to part them, or twice the metal's surface energy if that is less. The contact angle follows from it by the Young–Dupré equation.", "method": "r²SCAN+rVV10 with PAW at 450 eV, in the DFT code. The learned potential PET-MAD searched for the face's reconstruction and the film's placing, and DFT relaxed the lowest that it found, with the ceramic's lower half held and the film's outer layers rigid. There is no dipole correction. Each material's crystal and surface energy, and an insulator's band edges, were calculated once beforehand, and aren't among this design's timed runs.", "check_against_measurements": {"summary": "The work of adhesion was compared with published wetting, mostly read at second hand (Harding 1970, Ogino 1973, Li 1992, Gladkikh 2015, and others). Nearly all is of liquid drops, whose works were divided by 0.78, the median ratio of the liquids' measured tensions to the calculated surface energies. On 46 pairs, changes were 0.73 J/m² off, against 0.84 for predicting none, but changes of substrate alone were no better than predicting none, and Fe, Co and Ni on silica came out about 1 J/m² too low. So the least change is supported only for a change of metal. A single contact angle, fitted to all pairs, does better, at 0.60. Pairs that reacted in the laboratory were left out, though some are allowed here, such as Ti on MgO. The angle was not scored, and the height and the barrier are unchecked. Three pairs that were found later, on Y₂O₃ and BaTiO₃, were missed by 0.4 to 0.6 J/m², and leave those figures nearly as they are. Only 16 of the listed crystals were compared, so the rest are unchecked, as are films of Sb, Bi and compounds.", "properties": {"work of adhesion": {"bar": "missed, with an error in a change of 0.73 J/m² where at most 0.45 was allowed, and 73% of signs right where 80% were needed", "least_change_taken_as_resolved": "0.8 J/m²"}}, "failed": {"a work of adhesion's change between two substrates": "an error in a change of 0.68 J/m², against a bar of 0.45 and 0.60 for predicting no change"}}, "warnings": ["There is no Hubbard U, and no spin unless the metal is a magnet, so electrons that pass to the oxide's cations are poorly described."], "work_of_adhesion_J_per_m2": 0.46, "work_to_part_J_per_m2": 0.46, "work_to_part_before_sides_relax_J_per_m2": 0.5, "work_to_part_by_PET_MAD_J_per_m2": 0.13, "given_back_as_sides_relax_J_per_m2": {"film": 0.02, "ceramic": 0.02}, "contact_angle_degrees": 129, "metal_surface_energy_J_per_m2": 1.22, "ceramic_surface_energy_mean_of_both_faces_J_per_m2": 0.69, "first_layer_above_highest_ceramic_atom_angstrom": 2.64, "first_layer_to_nearest_ceramic_atom": {"Au–Ba": {"least_angstrom": 3.17, "mean_angstrom": 3.9, "film_atoms": 16, "film_atoms_near_the_least": 5, "near_means_within_angstrom": 0.35}, "Au–O": {"least_angstrom": 2.65, "mean_angstrom": 3.38, "film_atoms": 16, "film_atoms_near_the_least": 4, "near_means_within_angstrom": 0.35}, "Au–W": {"least_angstrom": 3.84, "mean_angstrom": 4.6, "film_atoms": 16, "film_atoms_near_the_least": 4, "near_means_within_angstrom": 0.35}}, "in_the_top_angstrom_of_a_cell_of_the_bare_face": "3 O and 1 Ba", "area_angstrom2": 115.9, "film_principal_strains": [0.0281, -0.0317], "angle_as_laid_between_film_shortest_in_plane_bond_and_face_shortest_repeat_degrees": 0.0, "k_mesh": [5, 2, 1], "electron_barrier_with_HSE06_edges_eV": 3.76, "ceramic_HSE06_gap_on_its_mesh_eV": 6.33, "barrier_range_over_the_middle_atoms_eV": 0.3, "barrier_definition": "The bulk's HSE06 conduction edge, lined up on the electrostatic potential at the slab's middle atoms, less the slab's r²SCAN+rVV10 Fermi level. The range is the span of those atoms' line-ups. That span is between single sites of a thin, relaxed slab, and isn't the mean's error. In 173 test designs the innermost atoms alone moved the mean by at most about 0.25 eV.", "bulk_HSE06_and_r2SCAN_edges_seconds_on_16_CPUs": 168, "crystals": ["BaWO₄ is indexed in I41/a, with a = 5.615 Å, c = 12.570 Å, as DFT relaxed it. It started from the Materials Project's entry mp-19048, which PET-MAD relaxed first."], "structure_relaxed_by_PET_MAD": {"cell_angstrom": [[2.12, 5.199, 0.0], [-20.182, 5.199, 0.0], [0.0, 0.0, 30.161]], "elements": ["Ba", "Ba", "Ba", "O", "O", "O", "O", "O", "O", "O", "O", "O", "W", "W", "W", "O", "O", "O", "O", "O", "O", "W", "W", "W", "O", "O", "O", "O", "O", "O", "O", "O", "O", "Ba", "Ba", "Ba", "Ba", "Ba", "Ba", "O", "O", "O", "O", "O", "O", "O", "O", "O", "W", "W", "W", "O", "O", "O", "O", "O", "O", "W", "W", "W", "O", "O", "O", "O", "O", "O", "O", "O", "O", "Ba", "Ba", "Ba", "Au", "Au", "Au", "Au", "Au", "Au", "Au", "Au", "Au", "Au", "Au", "Au", "Au", "Au", "Au", "Au", "Au", "Au", "Au", "Au", "Au", "Au", "Au", "Au", "Au", "Au", "Au", "Au", "Au", "Au", "Au", "Au", "Au", "Au", "Au", "Au", "Au", "Au", "Au", "Au", "Au", "Au", "Au", "Au", "Au", "Au", "Au", "Au", "Au", "Au", "Au", "Au", "Au", "Au", "Au", "Au", "Au", "Au", "Au", "Au", "Au", "Au", "Au", "Au"], "positions_angstrom": [[-4.735, 4.893, 5.621], [-12.169, 4.893, 5.621], [-17.483, 10.092, 5.621], [0.157, 4.12, 5.5], [-7.277, 4.12, 5.5], [-14.711, 4.12, 5.5], [-2.626, 3.437, 5.849], [-10.06, 3.437, 5.849], [-15.374, 8.636, 5.849], [-4.798, 1.242, 6.377], [-10.112, 6.441, 6.377], [-17.546, 6.441, 6.377], [-1.026, 3.404, 6.611], [-8.46, 3.404, 6.611], [-13.774, 8.603, 6.611], [-0.538, 1.693, 6.879], [-5.852, 6.892, 6.879], [-13.286, 6.892, 6.879], [-5.365, 3.645, 7.792], [-12.799, 3.645, 7.792], [-18.113, 8.844, 7.792], [-4.781, 1.962, 7.989], [-10.095, 7.161, 7.989], [-17.529, 7.161, 7.989], [-1.059, 4.262, 8.184], [-8.493, 4.262, 8.184], [-15.927, 4.262, 8.184], [-3.159, 2.045, 8.727], [-8.473, 7.244, 8.727], [-15.907, 7.244, 8.727], [-3.73, 6.19, 9.04], [-11.164, 6.19, 9.04], [-18.598, 6.19, 9.04], [-1.073, 0.438, 9.259], [-6.387, 5.637, 9.259], [-13.821, 5.637, 9.259], [-2.59, 4.104, 10.535], [-10.021, 4.109, 10.531], [-15.338, 9.3, 10.526], [-5.25, 3.574, 10.747], [-12.676, 3.563, 10.733], [-17.999, 8.761, 10.735], [-0.498, 2.493, 11.01], [-7.927, 2.493, 11.024], [-13.242, 7.695, 11.01], [-0.503, 5.484, 11.637], [-7.938, 5.494, 11.655], [-15.36, 5.479, 11.618], [1.114, 2.58, 11.782], [-6.315, 2.59, 11.796], [-11.629, 7.786, 11.78], [-3.59, 6.117, 12.015], [-11.032, 6.113, 12.004], [-18.471, 6.105, 11.997], [-3.12, 2.851, 12.919], [-10.534, 2.877, 12.917], [-15.882, 8.041, 12.9], [-2.637, 1.146, 13.213], [-7.953, 6.368, 13.223], [-15.392, 6.338, 13.196], [1.108, 3.311, 13.382], [-6.325, 3.325, 13.396], [-11.635, 8.523, 13.379], [-1.03, 1.131, 13.948], [-6.354, 6.337, 13.98], [-13.796, 6.333, 13.957], [-1.669, 5.645, 14.375], [-9.127, 5.701, 14.38], [-16.556, 5.629, 14.334], [-4.243, 4.852, 14.232], [-11.684, 4.862, 14.227], [-16.993, 10.035, 14.217], [-16.59, 8.319, 17.419], [-15.518, 10.924, 17.403], [-18.473, 10.594, 17.414], [-21.386, 10.26, 17.338], [-17.393, 13.186, 17.379], [-20.314, 12.857, 17.395], [-23.248, 12.524, 17.396], [-26.165, 12.188, 17.362], [-29.085, 11.857, 17.33], [-24.298, 9.914, 17.514], [-25.098, 14.783, 17.382], [-28.012, 14.452, 17.404], [-30.942, 14.14, 17.427], [-13.676, 8.637, 17.403], [-29.882, 16.753, 17.445], [-12.601, 11.234, 17.37], [-15.046, 7.654, 19.861], [-13.987, 10.259, 19.857], [-16.907, 9.936, 19.873], [-19.835, 9.612, 19.846], [-15.852, 12.537, 19.866], [-18.766, 12.209, 19.866], [-21.69, 11.876, 19.843], [-24.623, 11.556, 19.882], [-27.539, 11.222, 19.832], [-20.611, 14.473, 19.878], [-23.562, 14.145, 19.891], [-26.473, 13.818, 19.858], [-29.386, 13.485, 19.858], [-32.313, 13.176, 19.883], [-28.321, 16.09, 19.862], [-31.253, 15.773, 19.875], [-13.488, 6.992, 22.293], [-12.428, 9.591, 22.293], [-15.348, 9.266, 22.293], [-18.268, 8.942, 22.293], [-14.288, 11.866, 22.293], [-17.208, 11.541, 22.293], [-20.129, 11.216, 22.293], [-23.049, 10.891, 22.293], [-25.969, 10.566, 22.293], [-19.068, 13.816, 22.293], [-21.989, 13.491, 22.293], [-24.909, 13.166, 22.293], [-27.829, 12.841, 22.293], [-30.75, 12.516, 22.293], [-26.769, 15.44, 22.293], [-29.69, 15.115, 22.293], [-16.675, 8.292, 24.66], [-15.615, 10.891, 24.66], [-18.535, 10.566, 24.66], [-21.456, 10.241, 24.66], [-17.475, 13.166, 24.66], [-20.395, 12.841, 24.66], [-23.316, 12.516, 24.66], [-26.236, 12.191, 24.66], [-29.156, 11.866, 24.66], [-24.376, 9.916, 24.66], [-25.176, 14.79, 24.66], [-28.096, 14.466, 24.66], [-31.016, 14.141, 24.66], [-13.755, 8.617, 24.66], [-29.956, 16.74, 24.66], [-12.695, 11.216, 24.66]]}, "structure_relaxed_by_DFT": {"cell_angstrom": [[2.12, 5.199, 0.0], [-20.182, 5.199, 0.0], [0.0, 0.0, 30.161]], "elements": ["Ba", "Ba", "Ba", "O", "O", "O", "O", "O", "O", "O", "O", "O", "W", "W", "W", "O", "O", "O", "O", "O", "O", "W", "W", "W", "O", "O", "O", "O", "O", "O", "O", "O", "O", "Ba", "Ba", "Ba", "Ba", "Ba", "Ba", "O", "O", "O", "O", "O", "O", "O", "O", "O", "W", "W", "W", "O", "O", "O", "O", "O", "O", "W", "W", "W", "O", "O", "O", "O", "O", "O", "O", "O", "O", "Ba", "Ba", "Ba", "Au", "Au", "Au", "Au", "Au", "Au", "Au", "Au", "Au", "Au", "Au", "Au", "Au", "Au", "Au", "Au", "Au", "Au", "Au", "Au", "Au", "Au", "Au", "Au", "Au", "Au", "Au", "Au", "Au", "Au", "Au", "Au", "Au", "Au", "Au", "Au", "Au", "Au", "Au", "Au", "Au", "Au", "Au", "Au", "Au", "Au", "Au", "Au", "Au", "Au", "Au", "Au", "Au", "Au", "Au", "Au", "Au", "Au", "Au", "Au", "Au", "Au", "Au", "Au"], "positions_angstrom": [[-4.735, 4.893, 5.621], [-12.169, 4.893, 5.621], [-17.483, 10.092, 5.621], [0.157, 4.12, 5.5], [-7.277, 4.12, 5.5], [-14.711, 4.12, 5.5], [-2.626, 3.437, 5.849], [-10.06, 3.437, 5.849], [-15.374, 8.636, 5.849], [-4.798, 1.242, 6.377], [-10.112, 6.441, 6.377], [-17.546, 6.441, 6.377], [-1.026, 3.404, 6.611], [-8.46, 3.404, 6.611], [-13.774, 8.603, 6.611], [-0.538, 1.693, 6.879], [-5.852, 6.892, 6.879], [-13.286, 6.892, 6.879], [-5.365, 3.645, 7.792], [-12.799, 3.645, 7.792], [-18.113, 8.844, 7.792], [-4.781, 1.962, 7.989], [-10.095, 7.161, 7.989], [-17.529, 7.161, 7.989], [-1.059, 4.262, 8.184], [-8.493, 4.262, 8.184], [-15.927, 4.262, 8.184], [-3.159, 2.045, 8.727], [-8.473, 7.244, 8.727], [-15.907, 7.244, 8.727], [-3.73, 6.19, 9.04], [-11.164, 6.19, 9.04], [-18.598, 6.19, 9.04], [-1.073, 0.438, 9.259], [-6.387, 5.637, 9.259], [-13.821, 5.637, 9.259], [-2.583, 4.095, 10.465], [-10.001, 4.116, 10.471], [-15.333, 9.291, 10.468], [-5.253, 3.676, 10.821], [-12.672, 3.667, 10.811], [-18.014, 8.843, 10.81], [-0.514, 2.469, 10.999], [-7.916, 2.475, 11.025], [-13.238, 7.671, 11.011], [-0.49, 5.397, 11.637], [-7.916, 5.444, 11.71], [-15.339, 5.389, 11.646], [1.093, 2.587, 11.774], [-6.306, 2.603, 11.79], [-11.627, 7.809, 11.775], [-3.504, 6.154, 11.95], [-10.948, 6.162, 11.94], [-18.422, 6.134, 11.932], [-3.179, 2.777, 12.859], [-10.508, 2.876, 12.868], [-15.914, 7.979, 12.837], [-2.681, 1.087, 13.19], [-7.977, 6.372, 13.238], [-15.458, 6.284, 13.194], [1.025, 3.241, 13.41], [-6.377, 3.25, 13.427], [-11.688, 8.448, 13.415], [-1.084, 1.123, 13.936], [-6.404, 6.332, 14.054], [-13.899, 6.289, 14.035], [-1.696, 5.544, 14.36], [-9.193, 5.748, 14.389], [-16.663, 5.574, 14.294], [-4.289, 4.824, 14.04], [-11.741, 4.864, 14.054], [-17.071, 9.987, 14.034], [-16.583, 8.329, 17.074], [-15.523, 10.943, 17.05], [-18.482, 10.616, 17.077], [-21.397, 10.259, 16.925], [-17.393, 13.204, 16.981], [-20.323, 12.858, 17.011], [-23.288, 12.488, 17.038], [-26.207, 12.106, 16.955], [-29.15, 11.76, 16.947], [-24.327, 9.87, 17.204], [-25.147, 14.7, 17.008], [-28.058, 14.339, 17.058], [-30.974, 14.11, 17.089], [-13.68, 8.641, 17.006], [-29.917, 16.731, 17.12], [-12.607, 11.241, 16.997], [-15.046, 7.654, 19.438], [-13.985, 10.259, 19.428], [-16.903, 9.947, 19.458], [-19.846, 9.622, 19.414], [-15.858, 12.55, 19.448], [-18.766, 12.22, 19.446], [-21.687, 11.875, 19.414], [-24.637, 11.543, 19.466], [-27.556, 11.189, 19.392], [-20.595, 14.471, 19.457], [-23.577, 14.125, 19.487], [-26.484, 13.78, 19.434], [-29.4, 13.436, 19.442], [-32.33, 13.166, 19.476], [-28.33, 16.045, 19.445], [-31.266, 15.758, 19.466], [-13.49, 6.994, 21.814], [-12.43, 9.593, 21.814], [-15.35, 9.268, 21.814], [-18.27, 8.943, 21.814], [-14.29, 11.868, 21.814], [-17.21, 11.543, 21.814], [-20.13, 11.218, 21.814], [-23.051, 10.893, 21.814], [-25.971, 10.568, 21.814], [-19.07, 13.817, 21.814], [-21.991, 13.492, 21.814], [-24.911, 13.168, 21.814], [-27.831, 12.842, 21.814], [-30.752, 12.518, 21.814], [-26.771, 15.442, 21.814], [-29.691, 15.117, 21.814], [-16.677, 8.293, 24.181], [-15.617, 10.893, 24.181], [-18.537, 10.568, 24.181], [-21.457, 10.243, 24.181], [-17.477, 13.168, 24.181], [-20.397, 12.842, 24.181], [-23.317, 12.518, 24.181], [-26.238, 12.193, 24.181], [-29.158, 11.868, 24.181], [-24.378, 9.918, 24.181], [-25.178, 14.792, 24.181], [-28.098, 14.467, 24.181], [-31.018, 14.142, 24.181], [-13.756, 8.618, 24.181], [-29.958, 16.742, 24.181], [-12.696, 11.218, 24.181]]}, "run_times": ["search of a film's placings with PET-MAD (136 atoms): 112 s on 16 vCPUs (Intel Xeon).", "r²SCAN+rVV10 relaxation of a slab, 5 runs (64 to 136 atoms): 146 to 1,959 s each on 16 vCPUs (AMD EPYC, Intel Xeon).", "r²SCAN+rVV10 levels of a slab (136 atoms): 247 s on 16 vCPUs (AMD EPYC)."]}